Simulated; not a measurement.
{"formula": "Hf2ZnSi", "space_group": "P2_1/m", "property": "orbital make-up of the electronic states", "method": {"name": "r²SCAN, with Löwdin's projections of the states", "program": "our DFT code", "known_error": "In our tests on 61 crystals, our DFT code and VASP agreed within 0.05 eV on a centre and 1 point on a share nine times in ten, but another choice of orbitals often changes a share by 10 to 60% of itself, and typically moves a centre by 0.1 eV, or by 0.3 for an early metal's d and 0.7 for a metal's p."}, "notes": ["Our DFT code projects the states on free atoms' orbitals, made orthogonal by Löwdin's method, and our own script averages over energy, so counts and shares are approximate.", "A shell's centre is the mean energy of the middle 80% of its filled states, over all its element's atoms, and its marks are the means around their 10% and 90% points. Its count includes its share of the bonds, so a formally empty shell has one too.", "In our tests against measurement (in arXiv:1505.05245 and arXiv:2007.11150), r²SCAN put the d states of Zn and Cd 1.6 to 3.2 eV too high.", "Energies are from the Fermi level, and states are counted down to −17 eV. A shell may have gaps between its marks, so its centre is a mean and needn't be a level. Weight in a distant band can pull a mark far out, and the centre too.", "Densities of states are of both spins, and are converged to about 5%, except beside narrow peaks and in dips. Those at the Fermi level are averaged over about 0.1 eV, so beside a steep edge they take in its tail.", "The rest of the states lies in shells that aren't named, such as most elements' outer s, or in no orbital, as between the atoms. Most metals' empty p shells aren't projected on, so their neighbours' counts and shares take in part of that weight.", "These states are calculated without spin–orbit coupling, which would split Hf 5d."], "values": {"filled_shells": {"Hf 5d": {"electrons_per_atom": 3.3, "centre_eV": -1.94, "lower_mark_eV": -6.1, "upper_mark_eV": -0.4}, "Zn 3d": {"electrons_per_atom": 9.9, "centre_eV": -7.5, "lower_mark_eV": -7.7, "upper_mark_eV": -7.2}, "Si 3p": {"electrons_per_atom": 3.3, "centre_eV": -3.19, "lower_mark_eV": -6.4, "upper_mark_eV": -1.3}}, "states_at_the_fermi_level_per_eV_per_atom": 0.5, "mean_states_per_eV_per_atom_in_ranges_from_the_fermi_level": {"−1.5 to 0 eV": 0.73, "−0.3 to 0 eV": 0.51, "0 to 0.3 eV": 0.48, "0 to 1.5 eV": 0.36}, "shares_at_the_fermi_level_percent": {"Hf 5d": 86, "Si 3p": 4, "Zn 3d": 1, "the rest": 9}, "states_at_the_fermi_level_per_eV_per_atom_of_its_element": {"Hf 5d": 0.86, "Zn 3d": 0.028, "Si 3p": 0.085}}, "structure": {"cell": {"a": 5.327, "b": 3.711, "c": 7.589, "beta": 109.9}, "sites": [["Hf", "2e", 0.2108, 0.25, 0.4245], ["Hf", "2e", 0.7241, 0.25, 0.9294], ["Zn", "2e", 0.6295, 0.25, 0.2887], ["Si", "2e", 0.1371, 0.25, 0.7902]], "relaxed_in": "r²SCAN", "starting_structure": "a calculated one from the Alexandria database"}, "ground_state": {"method": "r²SCAN", "program": "our DFT code", "energy_above_hull_meV_per_atom": 39, "magnetic_order": "none"}, "notes_on_the_results": {"notes": ["Within 1.5 eV of the Fermi level the density of states, per eV and atom and averaged over about 0.1 eV, is highest (1.06) at −1.05 eV. It stays above half of that from −1.33 to −0.28 eV. Within 1.5 eV of the Fermi level it is lowest (0.21) at +1.25 eV."]}, "run_times": {"this_property": ["Our DFT code, r²SCAN single point with density of states (8 atoms, 350 k-points, 2,106-point k-mesh for the density of states): 46 s on 16 vCPUs (AMD EPYC)."]}}